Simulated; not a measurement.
{"formula": "Cr2FeC", "space_group": "Pnma", "property": "a calculation that gave no result", "of": {"calculation": "magnetocrystalline anisotropy", "settings": {"functional": "r2SCAN", "self-consistent": false}}, "method": {"name": "magnetocrystalline anisotropy, for the crystal as relaxed in r²SCAN", "program": "dft"}, "notes": ["The remaining notes are on the crystal's structure and ground state.", "r²SCAN puts the magnetic metals Cr, Fe and Co too low in energy beside many of their compounds, so one that has been made can seem unstable, most of all where that element is among its competing phases.", "r²SCAN can give a metal moments that are too large, or that the real one lacks, and can choose the wrong order."], "caution": "The crystal's structure or ground state is in some doubt; see the notes after the results.", "structure": {"cell": {"a": 5.205, "b": 6.686, "c": 4.64}, "sites": [["Cr", "8d", 0.1851, 0.0655, 0.1669], ["Fe", "4c", 0.0387, 0.25, 0.6711], ["C", "4c", 0.372, 0.25, 0.4619]], "relaxed_in": "r²SCAN", "starting_structure": "a calculated one, made by putting other elements into a structure from the Materials Project or the Crystallography Open Database and relaxing it with the learned potential PET-OMat"}, "ground_state": {"method": "r²SCAN", "program": "dft", "energy_above_hull_meV_per_atom": 131, "magnetic_order": "ferrimagnetic"}, "notes_on_the_results": {"notes": ["The anisotropy is not settled, since the spins' response to spin–orbit coupling comes out unstable. An unstable response may be the method's fault, or the calculated collinear order may be no minimum.", "The remaining notes are on the crystal's structure and ground state.", "In its magnetic order, a distortion strains the crystal by up to 0.9% and shifts atoms by up to 0.06 Å, which is averaged out in the structure that is given."]}, "run_times": {"this_calculation": ["r²SCAN single point with force-theorem magnetic anisotropy, stopped by an error, 3 runs (16 atoms, 240 k-points, spin-polarised): 78 s to 4.3 min each on 16 vCPUs (AMD EPYC), summing to 7.0 min."]}}